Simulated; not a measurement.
{"formula": "LaNiC2", "space_group": "Amm2", "property": "sound speeds, the Debye temperature, and rough estimates of the thermal conductivity", "method": {"name": "Christoffel's equation for sound, starting from the crystal as relaxed in PBEsol", "program": "dft", "run_in": "PBEsol", "by_quantity": ["Debye temperature, longitudinal speed of sound, transverse speed of sound: PBEsol, from the elastic constants"], "in_general": "The elastic constants, from strained cells in the ground state's own method, give the speeds and the Debye temperature. Cahill's model gives the conductivity of a glass, and Slack's formula a rough one for the crystal, with no scattering calculated and the anharmonicity guessed from Poisson's ratio. In our test on 51 measured crystals, with r²SCAN's elastic constants, Slack's was typically off by a factor of 2.6, either way. The ground state's own program gives the stresses. Our own scripts fit the elastic constants to them, and apply the published formulas."}, "values": {"longitudinal_sound_speed_of_a_polycrystal_in_km/s": 6.19, "shear_sound_speed_of_a_polycrystal_in_km/s": 3.52, "Debye_mean_of_the_sound_speeds_in_km/s": 3.88, "highest_sound_speed_in_any_direction_in_km/s": 6.98, "lowest_sound_speed_in_any_direction_in_km/s": 3.15, "acoustic_impedance_of_a_polycrystal_in_MRayl": 42.2, "Debye_temperature_from_the_elastic_constants_in_K": 486, "least_lattice_thermal_conductivity_at_300_K_by_Cahill's_model_in_W/(m_K)": 1.1, "lattice_thermal_conductivity_at_300_K_by_Slack's_formula_in_W/(m_K)": null}, "structure": {"cell": {"a": 3.95, "b": 4.526, "c": 6.033}, "sites": [["La", "2a", 0, 0, 0], ["Ni", "2b", 0.5, 0, 0.3891], ["C", "4e", 0.5, 0.1508, 0.6996]], "relaxed_in": "PBEsol", "starting_structure": "a calculated one from the Materials Project"}, "notes_on_the_results": {"notes": ["Sound, from the elastic constants by the DFT code's PBEsol: in a polycrystal 6.19 km/s lengthwise and 3.52 in shear, from a bulk modulus of 149 GPa, a shear modulus of 84.3 GPa and a density of 6.82 g/cm³. Its acoustic impedance is 42.2 MRayl.", "The three waves' speeds in km/s are 5.44, 3.52 and 3.22 along a; 6.84, 4.14 and 3.22 along b; 6.16, 4.14 and 3.52 along c. Over all directions they range from 3.15 to 6.98.", "Debye temperature: 486 K, from a mean speed of 3.88 km/s, which is over the single crystal's directions and weights the slowest waves most.", "Cahill's model gives 1.10 W/(m K) at 300 K for the conductivity that its lattice would have as a glass, which is roughly the least that it could have.", "In PBEsol it is a metal, whose electrons carry and scatter heat, so Slack's estimate is left out."]}, "run_times": {"this_calculation": ["PBEsol relaxation in a fixed cell for the elastic constants, 6 runs (4 atoms, 7,600 k-points): from 65 s (5 steps) to 2.2 min (6 steps) on 16 vCPUs (AMD EPYC), summing to 8.8 min."]}}